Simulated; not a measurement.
{"step": "Zn(C2H5)2* + RhCl3* → Zn(C2H5)2Cl* + RhCl2*", "face": "Rh(111)", "about": "Part of a network of reactions for the thermal atomic layer deposition of Rh on itself. The slab was cut from the crystal at rev-vdW-DF2's lattice (a = 3.811 Å), and is 6.6 Å thick, with its lowest 50% of atoms held. In rev-vdW-DF2's tests of this slab with Cl, CO and an adatom, a finer k-mesh than the energies' moved an energy of adsorption by up to 0.01 eV (0.6%), a wider cell (where the site was the same) by 0.04 eV (2.1%), and more held layers by 0.06 eV (3.0%), where the percentages are of those energies' mean size. The clean slab has no moment in rev-vdW-DF2, but r²SCAN+rVV10 has a magnetic state that is 3 meV an atom lower, which isn't used.", "method": "Plane-wave PAW DFT in our DFT code. rev-vdW-DF2 made the structures and vibrations, from starts that learned potentials proposed, and r²SCAN+rVV10, optB88-vdW and RPBE are single points on those structures. optB88-vdW is close kin to rev-vdW-DF2, so their agreement shows little, and RPBE has no dispersion, so it binds large fragments too weakly. A star marks what is adsorbed. Each fragment is alone in its cell on a clean face, where a film that grows is crowded and rough. Energies are electronic, with no zero-point energy unless they say so. The slab is Rh64, with its lowest 32 atoms held, in a cell of 1.01 nm² by 30 Å, with a dipole correction. Its k-mesh is 2×2 shifted for structures and 3×3 shifted for energies, which are extrapolated from a Gaussian smearing of 0.2 eV. Each energy had a search for lower electronic states. rev-vdW-DF2's also tested for a magnet, and the other methods have spin only where it found one. Reactants and products are each at their lowest found, and apart, from runs that aren't among those timed here. For a metal complex that any cycle doses, a whole silane, H2, O2, O3 and N2O, that is only among the forms in which it lands from the gas.", "search": "The learned potential PET-MAD began 36 scans and 80 guesses with the bonds half made, and refined the lowest.", "known_errors": ["Against 9 binding energies of H, O and small molecules on Ru, Rh and Ir, derived from measurements, the mean absolute error was 0.33 eV (29% of the mean size) in rev-vdW-DF2, 0.49 (43%) in r²SCAN+rVV10, 0.33 (29%) in optB88-vdW and 0.29 (25%) in RPBE. In rev-vdW-DF2, all of them were too strong. RPBE's error is mostly that of NH₃ and two alkanes, which it binds too weakly or not at all. In rev-vdW-DF2, 7 differences between them of over 0.2 eV (0.61 on average) were 25% off, and 100% had the right sign. So rev-vdW-DF2 missed our pass mark (0.2 eV and 25%, with differences under 50% off and 85% right in sign). Trends between faces are barely tested. No measured case had a halogen, a precursor or a large ligand, or was on Mo or a compound.", "In all 26 whole reactions that were checked against tabulated enthalpies (of metal halides, carbonyls and RuO₄), all four methods put the way from the gaseous precursor to the film too far uphill, by a mean 1.6 to 1.9 eV a molecule (47% to 57% of the mean size). Their spread doesn't show this error, and how it's shared among the steps is unknown.", "A random 162 steps were searched again on PET-MAD alone, about three times as hard and from another seed. In rev-vdW-DF2 its top was over 0.1 eV lower (about 14% of a typical barrier) in 24, and that much higher in 11. Only 10 of the lower ones were converged saddles that lead to the products, and those were at most 0.5 eV lower.", "As a test of the program alone, VASP made r²SCAN+rVV10 single points on the same structures for 1099 steps of smaller fragments without spin. Its barriers differed from our DFT code's by a mean 0.004 eV (0.6% of their mean size), and by at most 0.03."], "outcome": "Its barrier is unknown, which doesn't show that the step is slow. The search with the potential found no path from these reactants to these products.", "notes": ["Zn(C2H5)2* has no energy, as it relaxed to Zn(C2H5)* + C2H5*.", "Zn(C2H5)2Cl* has no energy, as it relaxed to Zn(C2H5)* + C2H5* + Cl*."], "run_times": ["a search for a fragment's poses with the learned potential PET-MAD (79 atoms): 1,550 s on 16 vCPUs (AMD EPYC).", "a search for a step's saddles with the learned potential PET-MAD (83 atoms): 2,231 s on 16 vCPUs (AMD EPYC)."]}